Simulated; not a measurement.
{"formula": "ScNi2B4", "space_group": "Immm", "property": "Bader charges", "method": {"name": "r²SCAN, with Bader's analysis of the density", "program": "our DFT code", "known_error": "In our tests on over 100 crystals, our DFT code's and VASP's mean charges of an element differed by 0.01 e in the median, and by about 0.3 e at most, in perchlorates, where our DFT code's match a calculation with all the electrons."}, "notes": ["Sites are numbered by element in the order of the structure's list, and are given only where an element's atoms differ by 0.05 e or more.", "A Bader charge is not an oxidation state: in a salt it's usually smaller, and in an alloy it also counts how the atoms share the space.", "Our own script averages the atoms' charges, and gives any maximum of the density on a bond between two like atoms of a non-metal or metalloid to those atoms.", "Electrons between the atoms, as in an electride, count as an atom's unless the density has a maximum there."], "caution": "The crystal's structure or ground state is in some doubt; see the notes after the results.", "values": {"mean_charges_e": {"Sc": 1.56, "Ni": 0.2, "B": -0.49}, "charges_of_unlike_sites_e": {"B1": -0.62, "B2": -0.36}, "mean_basin_volumes_Å3": {"Sc": 8.4, "Ni": 10.2, "B": 8.2}}, "structure": {"cell": {"a": 3.031, "b": 3.252, "c": 12.468}, "sites": [["Sc", "2a", 0, 0, 0], ["Ni", "4j", 0.5, 0, 0.1905], ["B", "4i", 0, 0, 0.4244], ["B", "4j", 0.5, 0, 0.3528]], "relaxed_in": "r²SCAN", "starting_structure": "a calculated one from the Alexandria database"}, "ground_state": {"method": "r²SCAN", "program": "our DFT code", "energy_above_hull_meV_per_atom": 95, "magnetic_order": "ferromagnetic", "kind_of_order_is_decided_in_this_method": false}, "notes_on_the_results": {"notes": ["The remaining notes are on the crystal's structure and ground state.", "DFT often gives a metal weak moments that the real one lacks, so this one's may not be real."]}, "run_times": {"this_property": ["Our DFT code, r²SCAN single point with Bader charges (7 atoms, 1,600 k-points, spin-polarised): 21 s on 16 vCPUs (AMD EPYC)."]}}